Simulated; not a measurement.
{"material": "amorphous SiO₂/largely crystalline HfO₂ with an oxide layer of 75% Rb and 25% Y", "family": "dipole layers between amorphous silica and largely crystalline hafnia", "design": {"dopant": "Rb", "codopant": "Y", "share": 25}, "added_cations_1e14_per_cm2": {"Rb": 5.44, "Y": 1.81}, "method": "Learned potentials made this structure. NEP89 quenched the two films, and PET-MAD relaxed them, and then, with every mass set to 25 u, melted the middle of the stack at 5000 K, held it at 3200 K for 4.5 ps, cooled it to 1400 K in 9 ps and then to 100 K, and relaxed it. r²SCAN at 500 eV (PAW, Γ point, dipole correction) then relaxed it for up to 12 steps, towards 0.12 eV/Å. Atoms tagged 0 stayed where the potentials put them, and those tagged 2 moved as one body. The undoped stacks' and crystalline oxides' values were calculated beforehand in the DFT code, with the same PAW files. A threshold shift is the vacuum step of a blank, which is the same stack with a layer of HfO₂, less this stack's.", "check_against_measurements": "This method missed its check: for six elements, differences between mean shifts were 0.32 V off, where 0.25 was allowed and predicting no change gives 0.44. That supports a large change's direction, and not its size. The other quantities are unchecked. No measured shift was compared for Rb. Measured with Y alone, in other stacks: −0.14 V for 0.1 nm of its oxide, and −0.22 V for 0.7 nm (Zheng et al., IEEE Transactions on Electron Devices, 2022).", "limits": "There is no silicon channel, gate metal or fixed charge, and the layer was put at the interface by hand. The potentials have no explicit long-range electrostatics. PET-MAD's energies favour large dipoles more than r²SCAN's do, so it probably exaggerates differences between layers. The slab's free faces can set its gap. The melt's height is fixed by an assumed volume for each oxide, which the added thickness mostly repeats.", "note": "This is one small glass. Its step scatters from glass to glass by 0.6 to 1.2 V, depending on the layer, so only the mean of many is a prediction. A state's shares are as the DFT code divides it among the atoms, and another division would give other shares.", "zero_of_the_shifts": "The blank only adds HfO₂ to HfO₂, which should shift nothing, yet its vacuum step lies 0.26 ± 0.05 V from that of the stack with no layer, for an unknown cause. So the zero of these shifts is unsure by about that much, and those from the blank were mostly more negative than the measured ones.", "threshold_shift_of_all_cells_V": {"mean": -1.668, "standard_error": 0.107, "cells": 122, "mean_from_the_stack_with_no_layer": -1.406}, "r2SCAN": {"vacuum_step_hafnia_less_silica_eV": 0.8, "slab_gap_eV": 3.379, "highest_filled_state_shares": {"O": 0.93, "Si": 0.0, "Hf": 0.05, "Rb": 0.0, "Y": 0.02}, "lowest_empty_state_shares": {"O": 0.69, "Si": 0.29, "Hf": 0.0, "Rb": 0.02, "Y": 0.0}, "threshold_shift_V": -2.139, "largest_force_left_eV_per_angstrom": 0.092, "dopants": {"Rb": {"effective_coordination_number": 5.73, "oxygen_bond_angstrom": 2.923, "share_of_its_oxygens_on_Si": 0.67, "share_of_its_oxygens_on_Hf": 0.42}, "Y": {"effective_coordination_number": 6.07, "oxygen_bond_angstrom": 2.263, "share_of_its_oxygens_on_Si": 0.09, "share_of_its_oxygens_on_Hf": 0.91}}, "Si_O_Si_bridges": 43, "oxygens_on_one_Si": 9, "O_O_bonds": 0}, "structure_from_the_learned_potentials": {"cell_angstrom": [10.5, 10.5, 30.0], "elements": "O Si O O O O Si O O O Si O O O Si O O Si O Si O Si O O O Si O Si Si O Si Si O O O O Si O O O O O Si O O O O O Si Si Si Si O O O O O O O O Si O O Si Si Si O O Si O Si O Hf O O O Hf Hf Hf O O O Hf Hf O O O Hf Hf O O Hf O O O O Hf O O Hf Hf Hf O O O O O O Hf O Hf O O O O O Hf O Hf Hf O Hf O Hf O O O O O O Hf O Hf O O O O O Hf Hf O O O O O O Rb Y Rb Rb O Rb Y O O Rb O Rb", "tags": "10101111011001011011101010001011110111000010000100101010010000010110110022222221112212211212111112211222112221112121212121212121221122121211121111111111111111", "positions_angstrom": [[2.494, 8.079, 14.913], [9.276, 6.598, 9.05], [3.19, 9.83, 13.028], [2.996, 5.014, 5.332], [9.395, 0.867, 10.269], [9.755, 6.385, 13.027], [0.241, 2.74, 12.577], [9.832, 9.169, 11.884], [1.563, 6.036, 7.063], [8.896, 6.119, 10.538], [3.709, 0.864, 12.743], [9.256, 2.443, 7.617], [2.486, 1.594, 9.057], [7.172, 0.071, 14.584], [8.118, 1.306, 7.506], [7.472, 5.024, 12.418], [5.218, 3.65, 11.963], [5.619, 5.34, 8.604], [3.804, 0.937, 11.12], [2.774, 0.277, 10.121], [10.286, 1.177, 12.607], [3.418, 9.474, 7.586], [5.182, 0.961, 13.318], [8.483, 7.932, 8.531], [2.676, 0.22, 15.442], [4.455, 5.193, 6.035], [5.246, 6.572, 5.673], [1.819, 4.564, 6.4], [6.768, 0.983, 13.308], [4.248, 5.209, 7.693], [3.266, 9.446, 14.633], [1.829, 3.133, 9.906], [0.605, 3.062, 14.101], [1.329, 2.679, 11.319], [0.328, 7.123, 8.996], [3.478, 5.681, 12.139], [9.064, 5.392, 12.054], [3.175, 3.971, 10.058], [0.644, 3.569, 8.904], [4.739, 2.2, 7.75], [10.146, 8.079, 6.622], [4.772, 8.794, 7.011], [6.831, 3.56, 12.15], [6.522, 4.073, 8.084], [7.016, 1.912, 6.472], [3.622, 9.763, 9.189], [6.17, 6.789, 8.131], [7.241, 0.509, 11.762], [5.922, 2.996, 6.993], [5.887, 7.631, 6.758], [7.859, 1.364, 10.466], [8.675, 8.676, 7.106], [2.797, 1.976, 13.355], [8.685, 10.321, 7.154], [1.332, 10.374, 10.65], [0.257, 4.085, 6.297], [2.465, 3.141, 6.921], [9.777, 3.911, 11.98], [2.119, 8.528, 7.44], [7.323, 1.287, 8.921], [10.026, 3.853, 7.75], [3.101, 0.407, 6.854], [5.366, 3.873, 5.733], [4.218, 4.713, 11.179], [0.922, 7.451, 7.502], [10.3, 0.06, 11.396], [7.527, 2.905, 10.835], [9.201, 5.213, 8.151], [6.398, 9.3, 15.507], [5.311, 5.422, 10.154], [3.167, 1.871, 7.601], [7.318, 8.254, 6.268], [9.754, 2.432, 23.138], [8.399, 9.436, 24.598], [3.148, 5.932, 24.608], [8.398, 5.931, 24.6], [9.766, 5.931, 23.131], [7.097, 4.179, 24.237], [9.766, 9.433, 23.13], [9.088, 5.952, 20.882], [4.374, 0.453, 18.888], [4.355, 9.365, 21.032], [1.852, 7.682, 24.238], [7.103, 7.682, 24.23], [3.313, 3.476, 15.72], [8.34, 0.696, 22.648], [5.949, 2.434, 24.666], [0.319, 2.491, 18.908], [8.176, 7.854, 20.474], [3.09, 4.174, 22.657], [1.854, 9.686, 20.36], [1.844, 0.684, 24.245], [4.82, 9.23, 15.046], [7.188, 2.208, 20.12], [7.137, 9.771, 20.141], [0.945, 9.369, 17.253], [5.542, 9.348, 18.979], [0.696, 2.432, 24.668], [5.619, 4.18, 22.853], [2.015, 2.09, 15.245], [2.85, 4.067, 20.579], [4.514, 5.932, 23.136], [0.37, 4.18, 22.855], [5.958, 5.937, 24.658], [1.373, 5.888, 16.99], [9.632, 2.467, 21.02], [3.102, 7.684, 22.654], [5.618, 0.686, 22.854], [4.502, 2.433, 23.145], [4.006, 4.13, 18.929], [3.288, 0.698, 20.521], [4.309, 5.967, 20.878], [5.959, 9.431, 24.66], [7.135, 7.993, 15.057], [5.629, 7.684, 22.842], [9.774, 0.705, 18.964], [7.097, 0.685, 24.237], [6.496, 7.445, 19.451], [4.513, 9.434, 23.138], [0.291, 9.34, 19.034], [3.14, 2.435, 24.626], [2.83, 7.724, 20.571], [8.341, 4.173, 22.649], [8.111, 3.974, 20.404], [0.707, 5.936, 24.662], [1.21, 2.516, 17.102], [3.148, 9.435, 24.61], [4.194, 2.475, 21.109], [0.37, 0.686, 22.854], [3.089, 0.696, 22.659], [5.168, 5.926, 19.017], [1.495, 4.212, 19.024], [1.845, 4.179, 24.244], [8.39, 2.434, 24.617], [1.774, 5.9, 20.861], [0.381, 7.683, 22.845], [9.409, 3.946, 18.864], [8.354, 7.684, 22.644], [8.439, 0.773, 20.554], [2.713, 4.46, 17.34], [9.529, 9.406, 21.024], [0.706, 9.429, 24.661], [1.464, 7.617, 19.09], [9.369, 7.846, 18.904], [7.184, 2.562, 13.409], [6.746, 4.792, 19.244], [9.844, 8.666, 14.834], [0.148, 5.916, 19.19], [5.97, 2.322, 17.562], [1.582, 5.589, 14.148], [1.828, 2.114, 20.207], [1.579, 7.626, 11.592], [2.479, 7.772, 17.108], [4.143, 5.943, 17.181], [4.03, 7.909, 18.857], [7.33, 8.115, 12.148], [6.318, 9.655, 17.113], [5.309, 5.927, 14.583]]}, "structure_after_r2SCAN": {"cell_angstrom": [10.5, 10.5, 30.0], "elements": "O Si O O O O Si O O O Si O O O Si O O Si O Si O Si O O O Si O Si Si O Si Si O O O O Si O O O O O Si O O O O O Si Si Si Si O O O O O O O O Si O O Si Si Si O O Si O Si O Hf O O O Hf Hf Hf O O O Hf Hf O O O Hf Hf O O Hf O O O O Hf O O Hf Hf Hf O O O O O O Hf O Hf O O O O O Hf O Hf Hf O Hf O Hf O O O O O O Hf O Hf O O O O O Hf Hf O O O O O O Rb Y Rb Rb O Rb Y O O Rb O Rb", "tags": "10101111011001011011101010001011110111000010000100101010010000010110110022222221112212211212111112211222112221112121212121212121221122121211121111111111111111", "positions_angstrom": [[2.557, 8.13, 14.868], [9.276, 6.598, 9.05], [3.258, 9.853, 12.979], [2.996, 5.014, 5.332], [9.431, 0.888, 10.239], [9.785, 6.422, 13.01], [0.295, 2.74, 12.615], [9.852, 9.18, 11.829], [1.563, 6.036, 7.063], [8.915, 6.1, 10.532], [3.765, 0.894, 12.723], [9.256, 2.443, 7.617], [2.486, 1.594, 9.057], [7.247, 0.043, 14.523], [8.118, 1.306, 7.506], [7.514, 5.022, 12.417], [5.269, 3.641, 11.936], [5.619, 5.34, 8.604], [3.854, 0.969, 11.092], [2.802, 0.293, 10.131], [10.303, 1.186, 12.597], [3.418, 9.474, 7.586], [5.238, 0.988, 13.298], [8.483, 7.932, 8.531], [2.942, 0.268, 15.413], [4.455, 5.193, 6.035], [5.246, 6.572, 5.673], [1.819, 4.564, 6.4], [6.822, 0.976, 13.282], [4.248, 5.209, 7.693], [3.4, 9.452, 14.581], [1.836, 3.139, 9.909], [0.684, 3.036, 14.135], [1.339, 2.685, 11.313], [0.328, 7.123, 8.996], [3.483, 5.649, 12.132], [9.105, 5.398, 12.064], [3.202, 3.948, 10.042], [0.644, 3.569, 8.904], [4.739, 2.2, 7.75], [10.146, 8.079, 6.622], [4.772, 8.794, 7.011], [6.881, 3.558, 12.137], [6.522, 4.073, 8.084], [7.016, 1.912, 6.472], [3.622, 9.763, 9.189], [6.17, 6.789, 8.131], [7.274, 0.519, 11.726], [5.922, 2.996, 6.993], [5.887, 7.631, 6.758], [7.895, 1.378, 10.453], [8.675, 8.676, 7.106], [2.841, 2.008, 13.309], [8.685, 10.321, 7.154], [1.36, 10.403, 10.655], [0.257, 4.085, 6.297], [2.465, 3.141, 6.921], [9.831, 3.923, 12.03], [2.119, 8.528, 7.44], [7.323, 1.287, 8.921], [10.026, 3.853, 7.75], [3.101, 0.407, 6.854], [5.366, 3.873, 5.733], [4.238, 4.688, 11.179], [0.922, 7.451, 7.502], [10.323, 0.081, 11.38], [7.584, 2.925, 10.812], [9.201, 5.213, 8.151], [6.499, 9.28, 15.483], [5.31, 5.424, 10.148], [3.167, 1.871, 7.601], [7.318, 8.254, 6.268], [9.928, 2.529, 23.096], [8.573, 9.533, 24.557], [3.322, 6.029, 24.567], [8.573, 6.028, 24.558], [9.941, 6.028, 23.09], [7.271, 4.276, 24.196], [9.94, 9.53, 23.088], [9.264, 6.05, 20.837], [4.52, 0.546, 18.847], [4.542, 9.455, 20.972], [2.026, 7.778, 24.197], [7.278, 7.779, 24.188], [3.44, 3.531, 15.668], [8.514, 0.793, 22.606], [6.123, 2.531, 24.625], [0.464, 2.587, 18.909], [8.346, 7.951, 20.432], [3.264, 4.271, 22.616], [2.024, 9.77, 20.325], [2.018, 0.781, 24.204], [4.962, 9.123, 14.891], [7.369, 2.312, 20.115], [7.318, 9.874, 20.058], [1.108, 9.464, 17.21], [5.671, 9.431, 18.989], [0.87, 2.529, 24.626], [5.793, 4.276, 22.812], [2.163, 2.114, 15.268], [3.026, 4.148, 20.541], [4.688, 6.029, 23.094], [0.545, 4.276, 22.814], [6.133, 6.034, 24.616], [1.534, 5.965, 16.951], [9.822, 2.565, 20.96], [3.277, 7.781, 22.612], [5.792, 0.783, 22.812], [4.676, 2.53, 23.103], [4.175, 4.224, 18.88], [3.443, 0.794, 20.491], [4.486, 6.058, 20.834], [6.134, 9.527, 24.618], [7.292, 7.98, 15.104], [5.803, 7.78, 22.8], [9.945, 0.793, 18.92], [7.271, 0.782, 24.195], [6.648, 7.541, 19.44], [4.688, 9.531, 23.096], [0.454, 9.43, 19.004], [3.314, 2.532, 24.585], [2.992, 7.804, 20.538], [8.515, 4.27, 22.608], [8.283, 4.077, 20.381], [0.881, 6.032, 24.621], [1.347, 2.55, 17.074], [3.322, 9.532, 24.568], [4.362, 2.569, 21.059], [0.544, 0.783, 22.813], [3.263, 0.793, 22.617], [5.335, 6.022, 18.976], [1.663, 4.292, 18.978], [2.02, 4.276, 24.203], [8.565, 2.531, 24.576], [1.948, 5.988, 20.81], [0.555, 7.78, 22.803], [9.569, 4.05, 18.826], [8.528, 7.781, 22.603], [8.612, 0.864, 20.517], [2.872, 4.539, 17.305], [9.702, 9.501, 20.974], [0.88, 9.526, 24.619], [1.623, 7.711, 19.05], [9.53, 7.939, 18.858], [7.251, 2.553, 13.38], [6.907, 4.894, 19.228], [9.954, 8.696, 14.932], [0.314, 6.002, 19.152], [6.126, 2.432, 17.634], [1.575, 5.609, 14.185], [1.996, 2.2, 20.169], [1.612, 7.657, 11.661], [2.63, 7.854, 17.087], [4.289, 6.016, 17.12], [4.186, 7.976, 18.813], [7.42, 8.133, 12.238], [6.353, 9.7, 17.052], [5.394, 5.973, 14.563]]}, "run_times": ["melt and quench of 2 cells with the learned potential PET-MAD, 64 runs (158 atoms): 3,027 to 5,849 s each on 4 vCPUs (AMD EPYC).", "r²SCAN relaxation, 123 runs (158 atoms): 144 to 1,060 s each on 16 vCPUs (AMD EPYC, Intel Xeon).", "HSE06 single point, 4 runs (158 atoms): 428 to 952 s each on 16 vCPUs (AMD EPYC, Intel Xeon)."]}